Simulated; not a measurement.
{"formula": "Ti0.5Mn0.5B2", "space_group": "P6/mmm", "property": "random alloy", "of": {"alloy": "Ti1-xMnxB2", "x": 0.5}, "method": {"name": "r²SCAN on a special quasirandom cell of 60 atoms, at 0 K and without the entropy of mixing", "program": "The DFT code, and icet 4.0 for the arrangement", "known_error": "We have no test on such alloys, and in our tests on eight alloys of two metals, the mixing energy missed the measured or fitted one by 17 meV per atom on average, and by 48 in Cu–Au."}, "notes": ["In our tests on metals, r²SCAN made strong magnets' moments 14% too large on average, and gave moments to many that have no magnetic order, which can also shift a mixing energy.", "The distances are means over each shared site's 12 nearest atoms."], "values": {"mixing_energy_meV_per_atom": 56.1, "interaction_parameter_eV_per_shared_site": 0.673, "formation_energy_eV_per_atom": -0.669, "net_spin_moment_μB_per_atom": null, "mean_sizes_of_spin_moments_in_atomic_spheres_μB": {"Mn": 2.97, "Ti": 0.05}, "density_g_per_cm3": 4.88, "volume_Å3_per_atom": 8.28, "volume_above_vegards_law_percent": 1.1, "mean_nearest_neighbour_distances_Å": {"Ti–B": 2.35, "Mn–B": 2.35}}, "structure": {"cell": {"a": 3.013, "c": 3.162}, "sites": [[{"Ti": 0.5, "Mn": 0.5}, "1a", 0, 0, 0], ["B", "2d", "1/3", "2/3", 0.5]], "relaxed_in": "r²SCAN", "starting_structure": "one between the relaxed TiB2 and MnB2, both begun in the structure of TiB2, which is a measured one from the Crystallography Open Database"}, "ground_state": {"method": "r²SCAN", "program": "dft", "energy_above_hull_meV_per_atom": 58}, "notes_on_the_results": {"notes": ["The mixing energy takes the end members on the cell's own k-points, and would be 56.2 meV per atom with them on their usual meshes. In our tests on small cells of metals, the k-points left errors of up to 4 meV per atom in the mixing energy.", "The cell's spins were started in the antiferromagnetic order that was found for MnB2. No other start was tried, so a lower state may exist, and a real alloy's spins may be disordered. The mixing energy is taken from each end member's own lowest state, which for TiB2 has no moments.", "The cell's net moment of 0.09 μB per atom doesn't count as a value, since it depends on how this one arrangement shares the atoms between the two directions of spin.", "The structure is the supercell's average, in TiB2's symmetry, and the atoms lie up to 0.04 Å from its sites. A learned potential took the relaxation's first steps, and DFT finished it.", "The formation energy is relative to antiferromagnetic δ-Mn (lower in r²SCAN than its usual form), ω-Ti (lower in r²SCAN than its usual form) and α-rhombohedral B."]}, "run_times": {"this_property": ["r²SCAN single point, 16 runs: from 3 s (3 atoms, 448 k-points, spin-polarised) to 29 s (3 atoms, 4,200 k-points) on 4 vCPUs, summing to 2.1 min.", "r²SCAN single point, 2 runs (spin-polarised): 32 s (6 atoms, 2,100 k-points) and 5.2 min (60 atoms, 210 k-points) on 16 vCPUs (AMD EPYC).", "r²SCAN relaxation, 4 runs: from 4 s (3 atoms, 12×12×12 k-mesh, 6 steps) to 20 s (3 atoms, 10,164 k-points, 7 steps) on 4 vCPUs, summing to 47 s.", "r²SCAN relaxation, 4 runs (spin-polarised): from 8 s (6 atoms, 792 k-points, 9 steps) to 5.4 min (60 atoms, 100 k-points, 5 steps) on 16 vCPUs (AMD EPYC), summing to 5.9 min.", "r²SCAN single point with band energies, 3 runs: from 4 s (3 atoms, 2,028 k-points, bands at 580 k-points) to 9 s (6 atoms, 2,048 k-points, bands at 38 k-points, spin-polarised) on 4 vCPUs, summing to 21 s.", "r²SCAN single point with band energies, 2 runs (6 atoms, 2,048 k-points, spin-polarised): 10 s (bands at 330 k-points) and 11 s (bands at 1,046 k-points) on 16 vCPUs (AMD EPYC).", "The learned potential PET-OMat, first guess at the structure, which DFT may not use (3 atoms): 8 s on 4 vCPUs (AMD EPYC).", "The learned potential PET-OMat, relaxations of the shaken end members, with the choice of their supercell (60 atoms): 18 s on 4 vCPUs (Intel Xeon).", "icet and the learned potential PET-OMat, search for a special quasirandom structure, and its relaxation to start DFT from (60 atoms): 24 s on 4 vCPUs (Intel Xeon).", "Together these used 3.5 vCPU-hours.", "Its runs, timed or not, include those on its pure end members."]}}